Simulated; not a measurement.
{"formula": "Rh3BiTe", "space_group": "Pmc2_1", "property": "orbital make-up of the electronic states", "method": {"name": "r²SCAN, with Löwdin's projections of the states", "program": "our DFT code", "known_error": "In our tests on 61 crystals, our DFT code and VASP agreed within 0.05 eV on a centre and 1 point on a share nine times in ten, but another choice of orbitals often changes a share by 10 to 60% of itself, and typically moves a centre by 0.1 eV, or by 0.3 for an early metal's d and 0.7 for a metal's p."}, "notes": ["Our DFT code projects the states on free atoms' orbitals, made orthogonal by Löwdin's method, and our own script averages over energy, so counts and shares are approximate.", "A shell's centre is the mean energy of the middle 80% of its filled states, over all its element's atoms, and its marks are the means around their 10% and 90% points. Its count includes its share of the bonds, so a formally empty shell has one too.", "Energies are from the Fermi level, and states are counted down to −12 eV, or −17 for Bi 6s, Bi 6p, Te 5s and Te 5p. A shell may have gaps between its marks, so its centre is a mean and needn't be a level. Weight in a distant band can pull a mark far out, and the centre too.", "Densities of states are of both spins, and are converged to about 5%, except beside narrow peaks and in dips. Those at the Fermi level are averaged over about 0.1 eV, so beside a steep edge they take in its tail.", "The rest of the states lies in shells that aren't named, such as most elements' outer s, or in no orbital, as between the atoms. Most metals' empty p shells aren't projected on, so their neighbours' counts and shares take in part of that weight.", "These states are calculated without spin–orbit coupling, which would split Bi 6p and Te 5p."], "structure": {"cell": {"a": 4.203, "b": 7.534, "c": 6.363}, "sites": [["Rh", "2a", 0, 0.0618, 0], ["Rh", "2a", 0, 0.3081, 0.4205], ["Rh", "2b", 0.5, 0.1833, 0.6985], ["Bi", "2b", 0.5, 0.1634, 0.251], ["Te", "2a", 0, 0.3655, 0.8091]], "relaxed_in": "r²SCAN", "starting_structure": "a calculated one from the Alexandria database"}, "values": {"filled_shells": {"Rh 4d": {"electrons_per_atom": 8.4, "centre_eV": -2.44, "lower_mark_eV": -4.7, "upper_mark_eV": -0.9}, "Bi 6s": {"electrons_per_atom": 1.7, "centre_eV": -11.83, "lower_mark_eV": -12.3, "upper_mark_eV": -7.1}, "Bi 6p": {"electrons_per_atom": 3.0, "centre_eV": -4.13, "lower_mark_eV": -5.9, "upper_mark_eV": -1.5}, "Te 5s": {"electrons_per_atom": 1.7, "centre_eV": -12.58, "lower_mark_eV": -13.1, "upper_mark_eV": -8.3}, "Te 5p": {"electrons_per_atom": 3.9, "centre_eV": -4.59, "lower_mark_eV": -6.0, "upper_mark_eV": -1.4}}, "states_at_the_fermi_level_per_eV_per_atom": 0.62, "mean_states_per_eV_per_atom_in_ranges_from_the_fermi_level": {"−1.5 to 0 eV": 1.03, "−0.3 to 0 eV": 0.53, "0 to 0.3 eV": 0.53, "0 to 1.5 eV": 0.52}, "shares_at_the_fermi_level_percent": {"Rh 4d": 68, "Te 5p": 11, "Bi 6p": 10, "Bi 6s": 2, "Te 5s": 2, "the rest": 7}, "states_at_the_fermi_level_per_eV_per_atom_of_its_element": {"Rh 4d": 0.71, "Bi 6s": 0.074, "Bi 6p": 0.3, "Te 5s": 0.063, "Te 5p": 0.34}}, "ground_state": {"method": "r²SCAN", "program": "our DFT code", "energy_above_hull_meV_per_atom": 97, "magnetic_order": "none"}, "notes_on_the_results": {"notes": ["Within 1.5 eV of the Fermi level the density of states, per eV and atom and averaged over about 0.1 eV, is highest (1.80) at −1.40 eV. Within 1.5 eV of the Fermi level it is lowest (0.41) at +0.25 eV."]}, "run_times": {"this_property": ["Our DFT code, r²SCAN single point with density of states (10 atoms, 270 k-points, 1,584-point k-mesh for the density of states): 58 s on 16 vCPUs (AMD EPYC)."]}}